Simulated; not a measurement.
{"formula": "HfTi3Fe4", "space_group": "P4/mmm", "property": "relaxed structure and formation energy", "method": {"name": "r²SCAN", "program": "dft", "known_error": "On alloys and other crystals with few anions or none in our tests, it missed measured formation enthalpies by 0.05 eV per atom and volumes by 1.5% on average. Its competing phases and elements may have used any of our builds. Put on one zero, their energies agreed within 0.13 meV per atom in nine of ten, but about one magnetic run in fifty ended in another state."}, "notes": ["A learned potential took the relaxation's first steps, and DFT finished it. No distortion of lower symmetry was looked for, except any that an order of spins or orbitals brings, so the crystal may be unstable against one.", "The values with spin–orbit coupling rest on a further run, with no atom moved. All the others leave it out.", "The hull is built from a list of measured and predicted phases of these elements, in the same method. Most of those were relaxed by a learned potential and then loosely by DFT, which in a few left the potential's cell as it was.", "In our tests the cohesive energies of 22 transition metals missed by 0.4 eV per atom on average, and a compound carries its elements' errors in proportion.", "The states at the Fermi level are averaged over about 0.1 eV.", "A label such as Ti1 counts that element's sites, in the structure's order.", "The formation energy is relative to hcp Hf, ω-Ti (lower in r²SCAN than its usual form) and ferromagnetic bcc Fe.", "Our list of phases has no other structure of this formula, so none was compared.", "r²SCAN puts the magnetic metals Cr, Fe and Co too low in energy beside many of their compounds, so one that has been made can seem unstable, most of all where that element is among its competing phases. In our tests, the formation energies of CoSb, Co₂P, Zr₂Co, HfCo₂, FeGe, FeSi and Cr₃Si lay about 0.1 to 0.2 eV per atom above measured ones, but those of Pt's alloys with Cr or Fe (CrPt₃, FePt, FePt₃ and Fe₃Pt) lay about as far below."], "structure": {"cell": {"a": 4.225, "c": 5.978}, "sites": [["Hf", "1a", 0, 0, 0], ["Ti", "1b", 0, 0, 0.5], ["Ti", "1c", 0.5, 0.5, 0], ["Ti", "1d", 0.5, 0.5, 0.5], ["Fe", "4i", 0, 0.5, 0.2576]], "relaxed_in": "r²SCAN", "before_relaxation": {"source": "a calculated one from the Alexandria database", "space_group": "P4/mmm", "cell": {"a": 4.247, "c": 5.999}, "sites": [["Hf", "1a", 0, 0, 0], ["Ti", "1b", 0, 0, 0.5], ["Ti", "1c", 0.5, 0.5, 0], ["Ti", "1d", 0.5, 0.5, 0.5], ["Fe", "4i", 0, 0.5, 0.2577]]}}, "values": {"formation_energy_eV_per_atom": -0.172, "energy_above_hull_meV_per_atom": 47, "cohesive_energy_eV_per_atom": 5.06, "band_gap_eV": 0.0, "states_at_fermi_level_per_eV_per_atom": 0.18, "unenhanced_sommerfeld_coefficient_mJ_per_K2_per_mol_of_atoms": 0.42, "density_g_per_cm3": 8.49, "volume_Å3_per_atom": 13.34, "magnetic_order": "none", "formation_energy_with_spin_orbit_eV_per_atom": -0.177, "band_gap_with_spin_orbit_eV": 0.0, "states_at_fermi_level_with_spin_orbit_per_eV_per_atom": 0.18, "dimensions_of_bonding": 3, "is_polar": false, "nearest_neighbours_Å": {"Ti–Fe": 2.56, "Hf–Fe": 2.61}, "neighbours": {"Hf": "8 Fe at 2.61 Å and 6 Ti at 2.99 Å", "Ti1": "8 Fe at 2.56 Å, 4 Ti at 2.99 Å and 2 Hf at 2.99 Å", "Ti2": "8 Fe at 2.61 Å, 4 Hf at 2.99 Å and 2 Ti at 2.99 Å", "Ti3": "8 Fe at 2.56 Å and 6 Ti at 2.99 Å", "Fe": "6 Ti (4 at 2.56 and 2 at 2.61 Å), 2 Hf at 2.61 Å and 5 Fe (1 at 2.90 and 4 at 2.99 Å)"}, "lowest_mixture_of_other_formulas": [{"formula": "TiFe", "space_group": "Pm-3m", "share_of_atoms": 0.75, "formation_energy_eV_per_atom": -0.228, "structure_is_from": "the Materials Project"}, {"formula": "HfFe2", "space_group": "Fd-3m", "share_of_atoms": 0.188, "formation_energy_eV_per_atom": -0.256, "structure_is_from": "the Materials Project"}, {"formula": "Hf", "share_of_atoms": 0.062}], "energy_above_that_mixture_meV_per_atom": 47}, "notes_on_the_results": {"notes": ["No lower state came from starting with parallel or opposed spins.", "It has no gap, as the valence and conduction bands overlap, by at least 0.39 eV.", "With spin–orbit coupling it has no gap, as the valence and conduction bands overlap by at least 0.38 eV. Without it there is none, as they overlap by at least 0.39 eV. The two overlaps come from different k-points, so a change in them needn't all be the coupling's."]}, "run_times": {"relaxation_and_ground_state": ["The learned potential PET-OMat, first guess at the structure, which DFT may not use (8 atoms): 8 s on 4 vCPUs (Intel Xeon).", "r²SCAN single point, 17 runs: from 9 s (8 atoms, 392 k-points, light settings) to 55 s (8 atoms, 392 k-points, spin-polarised, light settings) on 4 vCPUs (AMD EPYC), summing to 7.9 min.", "r²SCAN single point (16 atoms, 200 k-points, spin-polarised, light settings): 21 s on 16 vCPUs (AMD EPYC).", "r²SCAN relaxation (8 atoms, 392 k-points, 3 steps): 12 s on 4 vCPUs (AMD EPYC).", "r²SCAN relaxation, 3 runs (8 atoms): from 11 s (810 k-points, 4 steps) to 23 s (294 k-points, spin-polarised, 9 steps) on 16 vCPUs (AMD EPYC), summing to 45 s.", "r²SCAN single point (8 atoms, 392 k-points, spin-polarised, light settings): 38 s on 4 vCPUs (AMD EPYC).", "r²SCAN single point with band energies, 3 runs (8 atoms, 392 k-points): from 12 s (bands at 37 k-points) to 16 s (bands at 207 k-points) on 4 vCPUs (AMD EPYC), summing to 43 s.", "r²SCAN single point with band energies (8 atoms, 392 k-points, bands at 604 k-points): 12 s on 16 vCPUs (AMD EPYC).", "r²SCAN single point with density of states (8 atoms, 245 k-points, 1,960-point k-mesh for the density of states): 14 s on 4 vCPUs (AMD EPYC).", "r²SCAN+SOC single point with density of states (8 atoms, 245 k-points, 1,960-point k-mesh for the density of states): 22 s on 16 vCPUs (AMD EPYC).", "r²SCAN+SOC single point with band energies (8 atoms, 245 k-points, bands at 13 k-points): 7 s on 16 vCPUs (AMD EPYC).", "Together these used 68 vCPU-minutes."]}}